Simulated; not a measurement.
{"formula": "Ba4CaZn", "space_group": "P4/mmm", "property": "relaxed structure and formation energy", "method": {"name": "r²SCAN", "program": "dft", "known_error": "On alloys and other crystals with few anions or none in our tests, it missed measured formation enthalpies by 0.05 eV per atom and volumes by 1.5% on average. Its competing phases and elements may have used any of our builds. Put on one zero, their energies agreed within 0.13 meV per atom in nine of ten, but about one magnetic run in fifty ended in another state."}, "notes": ["A learned potential took the relaxation's first steps, and DFT finished it. No distortion of lower symmetry was looked for, except any that an order of spins or orbitals brings, so the crystal may be unstable against one.", "The hull is built from a list of measured and predicted phases of these elements, in the same method. Most of those were relaxed by a learned potential and then loosely by DFT, which in a few left the potential's cell as it was.", "The states at the Fermi level are averaged over about 0.1 eV.", "A label such as Ba1 counts that element's sites, in the structure's order.", "The formation energy is relative to bcc Ba, fcc Ca and hcp Zn.", "Our list of phases has no other structure of this formula, so none was compared."], "caution": "Some of these results are doubtful; see the notes after them.", "values": {"formation_energy_eV_per_atom": -0.068, "energy_above_hull_meV_per_atom": 16, "cohesive_energy_eV_per_atom": 2.02, "band_gap_eV": 0.0, "states_at_fermi_level_per_eV_per_atom": 0.83, "unenhanced_sommerfeld_coefficient_mJ_per_K2_per_mol_of_atoms": 1.96, "density_g_per_cm3": 3.56, "volume_Å3_per_atom": 50.97, "magnetic_order": "antiferromagnetic", "kind_of_order_is_decided_in_this_method": false, "net_moment_μB_per_formula_unit": 0.0, "dimensions_of_bonding": 3, "is_polar": false, "nearest_neighbours_Å": {"Ba–Zn": 3.51, "Ba–Ba": 3.8, "Ca–Ca": 4.17}, "neighbours": {"Ba1": "4 Zn at 3.51 Å and 9 Ba (1 at 3.80, 4 at 4.17 and 4 at 4.76 Å)", "Ba2": "8 Ba (4 at 4.17 and 4 at 4.76 Å) and 4 Ca at 4.33 Å [cuboctahedron]", "Ca": "4 Ca at 4.17 Å and 8 Ba at 4.33 Å [cuboctahedron]", "Zn": "8 Ba at 3.51 Å [cube]"}, "lowest_mixture_of_other_formulas": [{"formula": "Ba", "share_of_atoms": 0.667}, {"formula": "CaZn", "space_group": "Pnma", "share_of_atoms": 0.333, "formation_energy_eV_per_atom": -0.252, "structure_is_by_analogy": true}], "energy_above_that_mixture_meV_per_atom": 16}, "structure": {"cell": {"a": 4.167, "c": 17.616}, "sites": [["Ba", "2g", 0, 0, 0.392], ["Ba", "2h", 0.5, 0.5, 0.1801], ["Ca", "1a", 0, 0, 0], ["Zn", "1d", 0.5, 0.5, 0.5]], "relaxed_in": "r²SCAN", "before_relaxation": {"source": "a calculated one from the Alexandria database", "space_group": "P4/mmm", "cell": {"a": 4.231, "c": 16.81}, "sites": [["Ba", "2g", 0, 0, 0.3855], ["Ba", "2h", 0.5, 0.5, 0.1763], ["Ca", "1a", 0, 0, 0], ["Zn", "1d", 0.5, 0.5, 0.5]]}}, "notes_on_the_results": {"notes": ["The magnetic order is undecided, since the states that were compared may fill their orbitals differently. Only some starts reach its moments, and DFT often gives such a metal moments that the real one lacks, so this one's may not be real."]}, "run_times": {"relaxation_and_ground_state": ["The learned potential PET-MAD, first guess at the structure, which DFT may not use (6 atoms): 16 s on 4 vCPUs (AMD EPYC).", "r²SCAN single point, 14 runs: from 7 s (6 atoms, 98 k-points, light settings) to 48 s (6 atoms, 98 k-points, spin-polarised, light settings) on 4 vCPUs (AMD EPYC), summing to 6.2 min.", "r²SCAN single point, 2 runs (12 atoms, 64 k-points, spin-polarised, light settings): 14 to 18 s each on 16 vCPUs (AMD EPYC).", "r²SCAN relaxation, 5 runs (6 atoms): from 9 s (243 k-points, 6 steps) to 54 s (243 k-points, spin-polarised, 9 steps) on 16 vCPUs (AMD EPYC), summing to 2.3 min.", "r²SCAN single point with band energies (6 atoms, 288 k-points, bands at 100 k-points, spin-polarised): 45 s on 16 vCPUs (AMD EPYC).", "Together these used 84 vCPU-minutes."]}}